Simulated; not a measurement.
{"formula": "Zn2InAsO6", "space_group": "C2/c", "property": "relaxed structure and formation energy", "method": {"name": "r²SCAN", "program": "dft", "known_error": "On oxides and halides in our tests, it missed measured formation enthalpies by 0.07 eV per atom and volumes by 1% on average. Its competing phases and elements may have used any of our builds. Put on one zero, their energies agreed within 0.13 meV per atom in nine of ten, but about one magnetic run in fifty ended in another state."}, "notes": ["A learned potential took the relaxation's first steps, and DFT finished it. No distortion of lower symmetry was looked for, except any that an order of spins or orbitals brings, so the crystal may be unstable against one.", "The hull is built from a list of measured and predicted phases of these elements, in the same method. Most of those were relaxed by a learned potential and then loosely by DFT, which in a few left the potential's cell as it was.", "A label such as O1 counts that element's sites, in the structure's order.", "Our list of phases has no other structure of this formula, so none was compared.", "The gap of an oxide of Zn, Cd, In or tetravalent Sn in r²SCAN is often half the real one."], "structure": {"cell": {"a": 9.449, "b": 9.029, "c": 5.34, "beta": 97.03}, "sites": [["Zn", "8f", 0.1768, 0.0937, 0.2956], ["In", "4e", 0, 0.4096, 0.25], ["As", "4e", 0, 0.7735, 0.25], ["O", "8f", 0.1026, 0.2453, 0.0578], ["O", "8f", 0.1126, 0.3956, 0.6337], ["O", "8f", 0.1236, 0.0983, 0.6407]], "relaxed_in": "r²SCAN", "before_relaxation": {"source": "a calculated one from the Alexandria database", "space_group": "C2/c", "cell": {"a": 9.605, "b": 9.176, "c": 5.422, "beta": 97.13}, "sites": [["Zn", "8f", 0.1763, 0.0935, 0.296], ["In", "4e", 0, 0.4099, 0.25], ["As", "4e", 0, 0.7731, 0.25], ["O", "8f", 0.103, 0.2462, 0.0591], ["O", "8f", 0.1126, 0.396, 0.6338], ["O", "8f", 0.1239, 0.0984, 0.641]]}}, "values": {"formation_energy_eV_per_atom": -1.57, "energy_above_hull_meV_per_atom": 50, "cohesive_energy_eV_per_atom": 4.1, "band_gap_eV": 2.04, "gap_is_direct": false, "least_direct_gap_eV": 2.16, "density_g_per_cm3": 6.12, "volume_Å3_per_atom": 11.3, "magnetic_order": "none", "dimensions_of_bonding": 3, "is_polar": false, "nearest_neighbours_Å": {"As–O": 1.79, "Zn–O": 1.94, "In–O": 2.11}, "neighbours": {"Zn": "4 O at 1.94 to 1.98 Å [ZnO₄ tetrahedron, angles 101 to 119°]", "In": "6 O (2 at 2.11, 2 at 2.18 and 2 at 2.19 Å) [InO₆ octahedron, angles 73 to 102°]", "As": "6 O (2 at 1.79, 2 at 1.81 and 2 at 2.00 Å)", "O1": "1 As at 1.81 Å, 1 Zn at 1.94 Å and 1 In at 2.11 Å", "O2": "1 Zn at 1.98 Å, 1 As at 2.00 Å and 2 In at 2.18 and 2.19 Å", "O3": "1 As at 1.79 Å and 2 Zn at 1.96 and 1.97 Å"}, "shortest_distances_of_other_pairs_Å": {"In–In": 3.13, "Zn–Zn": 3.16, "Zn–In": 3.3}, "lowest_mixture_of_other_formulas": [{"formula": "Zn3(AsO4)2", "space_group": "P2_1/c", "share_of_atoms": 0.487, "formation_energy_eV_per_atom": -1.529, "structure_is_from": "the Materials Project"}, {"formula": "Zn7O2(AsO6)(AsO4)", "space_group": "Imma", "share_of_atoms": 0.263, "formation_energy_eV_per_atom": -1.571, "structure_is_by_analogy": true}, {"formula": "In2O3", "space_group": "Ia-3", "share_of_atoms": 0.25, "formation_energy_eV_per_atom": -1.851, "structure_is_from": "the Materials Project"}], "energy_above_that_mixture_meV_per_atom": 50}, "notes_on_the_results": {"notes": ["Through its 4 O, Zn shares corners with 2 Zn (Zn–O–Zn 107°), 3 In and 4 As. Through its 6 O, In shares edges with 2 In and 3 As, and corners with 6 Zn. Through its 6 O, As shares edges with 3 In, and corners with 8 Zn.", "The formation energy is relative to hcp Zn, tetragonal In, black As (not its usual form) and O₂ molecules.", "No moments survive from a start with parallel spins.", "The band gap is indirect, from the zone-boundary point k = (1, 0, 0) to Γ. The least direct gap lies at Γ. Here k is in the reciprocal axes of the conventional cell."]}, "run_times": {"relaxation_and_ground_state": ["The learned potential PET-MAD, first guess at the structure, which DFT may not use (20 atoms): 12 s on 4 vCPUs (Intel Xeon).", "r²SCAN single point (20 atoms, 48 k-points, spin-polarised): 20 s on 4 vCPUs (AMD EPYC).", "r²SCAN single point (20 atoms, 180 k-points): 8 s on 16 vCPUs (AMD EPYC).", "r²SCAN relaxation (20 atoms, 48 k-points, 7 steps): 9 s on 16 vCPUs (AMD EPYC).", "r²SCAN single point with band energies (20 atoms, 48 k-points, bands at 106 k-points): 11 s on 16 vCPUs (AMD EPYC).", "r²SCAN single point with band energies (20 atoms, 48 k-points, bands at 21 k-points): 15 s on 4 vCPUs (AMD EPYC).", "Together these used 11 vCPU-minutes."]}}